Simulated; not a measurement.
{"formula": "Rb3Ac2PuO6", "space_group": "C2/m", "property": "effective masses", "method": {"name": "r²SCAN without spin–orbit coupling or phonons, as the bare bands' conductivity masses, averaged over each edge's carriers at 300 K", "program": "The DFT code and BoltzTraP2 26.3.1"}, "notes": ["A carrier's mass is the harmonic mean over directions.", "The distance to the next band is the least at one k-point, among the states within 0.1 eV of the edge.", "The masses are averaged over magnetic domains.", "The moments are held in their order, which a real crystal may have lost at 300 K. Another order, even of nearly the same energy, can halve or double a heavy mass.", "Values are capped at 50 mₑ. A heavier mass is only rough, and the interpolation's noise can make it far too light.", "In reality an actinide's 5f bands are much changed by spin–orbit coupling and by correlation, which are left out, so the figures for any edge that is made of them are only a rough guide.", "The remaining notes are on the crystal's structure and ground state.", "A partly filled 5f shell has several states in r²SCAN, and a calculation can end in one that is up to 0.1 eV per atom above the lowest, with another gap and another ranking of the magnetic orders.", "r²SCAN puts the filled 5f levels of plutonium too high and the empty ones too low, so the real gap may be much wider than r²SCAN's, as it was by 1.5 to 2 eV in our tests of three dioxides.", "With spin–orbit coupling a gap in r²SCAN is usually too narrow, so it needn't be nearer the real one than the gap without.", "r²SCAN can choose the wrong magnetic order, or give one to a crystal that really has none."], "caution": "Some of these results are doubtful; see the notes after them.", "values": {"electron_mass_mₑ": 0.46, "electron_masses_by_direction_mₑ": {"at 3° from a": 0.39, "across that direction": 0.5}, "electron_density_of_states_mass_mₑ": 0.44, "effective_density_of_conduction_states_at_300_K_per_cm3": 7.3e+18, "distance_to_the_next_conduction_band_of_its_spin_eV": 0.12, "hole_mass_mₑ": "over 50", "hole_masses_by_direction_mₑ": {"at 2° from [101]": "over 50", "along b": "over 50", "at 5° from [10−1]": "over 50"}, "hole_density_of_states_mass_mₑ": 22, "effective_density_of_valence_states_at_300_K_per_cm3": 2.6e+21, "distance_to_the_next_valence_band_of_its_spin_eV": 0.11}, "structure": {"cell": {"a": 6.576, "b": 11.349, "c": 6.919, "beta": 108.59}, "sites": [["Rb", "2a", 0, 0, 0], ["Rb", "4g", 0, 0.3369, 0], ["Ac", "4h", 0, 0.1666, 0.5], ["Pu", "2d", 0, 0.5, 0.5], ["O", "4i", 0.2422, 0, 0.6851], ["O", "8j", 0.2204, 0.3412, 0.6838]], "relaxed_in": "r²SCAN", "starting_structure": "a calculated one from the Alexandria database"}, "ground_state": {"method": "r²SCAN", "program": "dft", "energy_above_hull_meV_per_atom": 22, "magnetic_order": "antiferromagnetic", "kind_of_order_is_decided_in_this_method": false}, "notes_on_the_results": {"notes": ["Holes: 100 mₑ at 2° from [101], 520 along b and 720 at 5° from [10−1], with a harmonic mean of 230. Their density-of-states mass, with all bands and valleys, is 21.8 mₑ. At the edge's own wavevector, the next band of its spin lies 0.14 eV lower. Among the states within 0.1 eV of the edge, that vertical distance falls to about 0.11 eV.", "The gap of these bands, 0.80 eV, is well under HSE06's, 2.18, so their edges may be other states than the real ones, or have other shapes.", "The magnetic cell is twice as large as the crystal's primitive cell. That folds the bands, so the next band can be the same one, brought from another wavevector.", "The remaining notes are on the crystal's structure and ground state.", "The ground state's moments on plutonium are the spins alone, without the orbital moments that spin–orbit coupling brings. The real moments on plutonium, and their order, may be quite different, or they may vanish.", "The magnetic order is undecided, since the lowest states are too close to rank with confidence.", "The gap depends on the order: in r²SCAN and on the same k-points, another state, with a net moment of 5.0 μB per formula unit, has a gap that is 0.08 eV narrower."], "on_the_method": {"known_error": "We have no test on magnets or on bands as narrow as its holes', whose masses depend strongly on the functional, and whose real carriers often hop as small polarons."}}, "run_times": {"this_property": ["r²SCAN single point with band energies, 6 runs (24 atoms, 90 k-points, spin-polarised): from 2.1 min (bands at 7 k-points) to 16 min (bands at 320 k-points) on 16 vCPUs, summing to 37 min.", "BoltzTraP2, band interpolation and Boltzmann transport (24 atoms, 12 bands, 378 irreducible k-points): 28 s on 4 vCPUs (AMD EPYC).", "Together these used 9.8 vCPU-hours."]}}